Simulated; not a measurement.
{"formula": "CaGaAs", "space_group": "Pnma", "property": "Bader charges", "method": {"name": "r²SCAN, with Bader's analysis of the density", "program": "our DFT code", "known_error": "In our tests on over 100 crystals, our DFT code's and VASP's mean charges of an element differed by 0.01 e in the median, and by about 0.3 e at most, in perchlorates, where our DFT code's match a calculation with all the electrons."}, "notes": ["A Bader charge is not an oxidation state: in a salt it's usually smaller, and in an alloy it also counts how the atoms share the space.", "Our own script averages the atoms' charges, and gives any maximum of the density on a bond between two like atoms of a non-metal or metalloid to those atoms.", "Electrons between the atoms, as in an electride, count as an atom's unless the density has a maximum there."], "structure": {"cell": {"a": 7.298, "b": 4.459, "c": 8.617}, "sites": [["Ca", "4c", 0.1243, 0.25, 0.1687], ["Ga", "4c", 0.4907, 0.25, 0.9308], ["As", "4c", 0.1584, 0.25, 0.8253]], "relaxed_in": "r²SCAN", "starting_structure": "a calculated one from the Alexandria database"}, "values": {"mean_charges_e": {"Ca": 1.44, "Ga": 0.06, "As": -1.5}, "mean_basin_volumes_Å3": {"Ca": 14.5, "Ga": 20.7, "As": 35.0}}, "ground_state": {"method": "r²SCAN", "program": "our DFT code", "energy_above_hull_meV_per_atom": 22, "magnetic_order": "none"}, "notes_on_the_results": {"notes": ["The remaining notes are on the crystal's structure and ground state.", "The crystal lies 22 meV per atom above another structure of this formula, one built by analogy with a form of CaGaSb, in space group Cmcm."]}, "run_times": {"this_property": ["Our DFT code, r²SCAN single point with Bader charges (12 atoms, 320 k-points): 14 s on 16 vCPUs (AMD EPYC)."]}}